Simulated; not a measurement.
{"formula": "BaIr2Ge2", "space_group": "P2_1/c", "property": "electric field gradients and quadrupole couplings", "method": {"name": "r²SCAN", "program": "dft", "known_error": "These runs use's own PAW data, which differ from the ground state's."}, "notes": ["The gradients are for atoms at rest. Vzz is the tensor's principal value of largest size. A coupling is the size of eQVzz/h, for the isotope's tabulated quadrupole moment Q (Stone, IAEA, INDC(NDS)-0833, 2021). A site's number counts its element's sites in the structure's order.", "Spin–orbit coupling is left out, which can move the gradients at and beside Ir. In our tests it moved some heavy elements' by next to nothing, and Bi's in Bi₂Se₃ by over half."], "caution": "Some of these results are doubtful; see the notes after them.", "structure": {"cell": {"a": 8.206, "b": 6.735, "c": 7.96, "beta": 93.74}, "sites": [["Ba", "4e", 0.232, 0.1177, -0.0029], ["Ir", "4e", 0.1441, 0.6643, 0.168], ["Ir", "4e", 0.3751, 0.6035, 0.89], ["Ge", "4e", 0.0728, 0.5829, 0.8656], ["Ge", "4e", 0.4419, 0.6498, 0.1906]], "relaxed_in": "r²SCAN", "starting_structure": "a guess, made by putting other elements into another crystal's structure, and relaxing or resizing it with learned potentials"}, "values": {"sites": {"Ba": {"Vzz_1e21_V_per_m2": 8.83, "asymmetry": 0.87, "isotope": "137Ba", "quadrupole_coupling_size_MHz": 50.4, "highest_NQR_line_MHz": 28.2}, "Ir1": {"Vzz_1e21_V_per_m2": 27.6, "asymmetry": 0.45, "Vzz_axis": "at 77° to its shortest bond (to Ge)", "isotope": "191Ir", "quadrupole_coupling_size_MHz": 545, "highest_NQR_line_MHz": 281}, "Ir2": {"Vzz_1e21_V_per_m2": 8.25, "asymmetry": 0.43, "Vzz_axis": "at 56° to its shortest bond (to Ge)", "isotope": "191Ir", "quadrupole_coupling_size_MHz": 163, "highest_NQR_line_MHz": 83.9}, "Ge1": {"Vzz_1e21_V_per_m2": 9.95, "asymmetry": 0.98, "isotope": "73Ge", "quadrupole_coupling_size_MHz": 47.2, "highest_NQR_line_MHz": 7.21}, "Ge2": {"Vzz_1e21_V_per_m2": 16.6, "asymmetry": 0.57, "isotope": "73Ge", "quadrupole_coupling_size_MHz": 78.5, "highest_NQR_line_MHz": 12.7}}}, "ground_state": {"method": "r²SCAN", "program": "dft", "energy_above_hull_meV_per_atom": 0, "magnetic_order": "none"}, "notes_on_the_results": {"notes": ["By Löwdin's projections in the DFT code, Ir1's d orbitals hold 8.16 electrons, and dxy + dx²−y² − (dxz + dyz)/2 − dz² is −0.32, with z along the axis of Vzz; Ir2's d orbitals hold 8.10 electrons, and dxy + dx²−y² − (dxz + dyz)/2 − dz² is −0.18, with z along the axis of Vzz. These counts move charge from anions to cations, so they compare only between sites with like neighbours, and to about 0.03 electron. A positive imbalance makes Vzz more positive, but uneven p orbitals, which aren't counted, often outweigh it.", "The gradient at Ir1 and Ir2 is less sure than the known error says.", "At Ba, Ge1 and Ge2, a coarser mesh of k-points may change the gradient by up to a quarter, or by 0.04 × 10²¹ V/m² where it is small.", "Where the asymmetry is near 1, Vzz's sign and axis say little."]}, "run_times": {"this_property": ["r²SCAN single point with electric field gradients (20 atoms, 448 k-points): 36 s on 16 vCPUs (Intel Xeon).", "r²SCAN single point with electric field gradients on a coarser k-mesh as a check (20 atoms, 200 k-points): 2.4 min on 4 vCPUs (Intel Xeon).", "r²SCAN single point (20 atoms, 200 k-points): 47 s on 16 vCPUs (Intel Xeon).", "Together these used 32 vCPU-minutes."]}}